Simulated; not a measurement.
{"formula": "CoSb2O6", "space_group": "P4_2/mnm", "property": "relaxed structure and ground state", "method": {"name": "r²SCAN+D4", "program": "dft", "in_general": "The crystal is relaxed with density functional theory in a plane-wave PAW code, using r²SCAN+D4, with spin. That is r²SCAN, a meta-GGA functional, with the D4 correction for dispersion forces. DFT starts from a learned potential's guess (PET-MAD or PET-OMat) where that lies near the starting structure, and from the starting structure too where the guess goes far. A few collinear magnetic orders are tried wherever a moment survives, and the relaxation keeps the starting symmetry unless such an order lowers it. All this is at 0 K, for perfectly ordered crystals, without zero-point energy, spin–orbit coupling or a Hubbard U. D4 adds an attraction between pairs of atoms, whose strength goes by their elements, their numbers of neighbours and their estimated charges, and a term for triples. For many elements the pairs' strength can change abruptly with the number of neighbours, which put steps of up to 40 meV per atom in the energies of their measured crystals as we scaled the cells. Such steps turned up with Be, Na, Mg, K, Ca, Cr, Mn, Fe, Co, Ni, Rb, Sr, Tc, Ru, Pd, In, Sn, Cs, Ba, Eu, Re, Os, Tl and Pb, though seldom with some of them. Smaller ones, of up to about 7 meV per atom, also turned up with some of the other elements, most often Mo and W."}, "notes": ["The dispersion term of r²SCAN+D4 can change abruptly with an atom's number of neighbours. As we scaled measured crystals' cells, this put steps of up to 9 meV per atom in the energies of some with Co. We didn't check this crystal or its elements' references for such a step. One could make its cell and energy wrong."], "values": {"volume_Å3_per_atom": 11.19, "density_g_per_cm3": 6.57, "formation_energy_eV_per_atom": -1.567, "band_gap_eV": 0.15, "least_direct_gap_eV": 0.15, "magnetic_order": "antiferromagnetic", "net_spin_moment_μB_per_formula_unit": 0.0, "largest_atomic_spin_moment_μB": 2.56}, "structure": {"cell": {"a": 4.649, "c": 9.314}, "sites": [["Co", "2a", 0, 0, 0], ["Sb", "4e", 0, 0, 0.3324], ["O", "4f", 0.3088, 0.3088, 0], ["O", "8j", 0.3019, 0.3019, 0.3276]], "relaxed_in": "r²SCAN+D4", "starting_structure": "a measured one from the Crystallography Open Database", "before_relaxation": {"space_group": "P4_2/mnm", "cell": {"a": 4.65, "c": 9.276}, "sites": [["Co", "2a", 0, 0, 0], ["Sb", "4e", 0, 0, 0.3358], ["O", "4f", 0.3082, 0.3082, 0], ["O", "8j", 0.3026, 0.3026, 0.3264]]}}, "measured": ["Measured at an unlisted temperature: a = 4.650 Å and c = 9.276 Å (Reimers et al., Journal of Solid State Chemistry 83, 20, 1989; COD 1530639). The relaxed volume is 0.4% larger. In the measured cell, the relaxed fractional coordinates put every atom within 0.04 Å of its measured place."], "notes_on_the_results": {"notes": ["Relaxed CoSb₂O₆: space group P4_2/mnm, 18 atoms in the primitive cell, 11.19 Å³ per atom, 6.57 g/cm³", "Neighbours: Co has 6 O (2 at 2.03 and 4 at 2.07 Å) [CoO₆ octahedron, angles 78 to 102°]. Sb has 6 O (2 at 1.98, 2 at 1.99 and 2 at 2.00 Å) [SbO₆ octahedron, angles 78 to 100°]. O1 has 2 Sb at 2.00 Å and 1 Co at 2.03 Å. O2 has 2 Sb at 1.98 and 1.99 Å and 1 Co at 2.07 Å. The shortest Co–Sb distance is 3.10 Å and Sb–Sb 3.12 Å.", "Formation energy: −1.567 eV per atom, from ferromagnetic fcc Co (space group Fm-3m; r²SCAN+D4 puts this form 26 meV per atom lower than hcp Co), rhombohedral Sb (space group R-3m) and O₂ molecules.", "Magnetism: antiferromagnetic, with no net moment. Spins are opposed in half of the Co–Co pairs at 4.65 Å and in half at 5.70 Å. The spins form (100) layers 2.3 Å apart, two up and two down. The moments within atomic spheres, whose radii are about 0.4 of each atom's shortest bond and so grow with it, are Co ±2.56, O1 ±0.04, O2 ±0.04 μB.", "This is the lowest state found from six collinear starts. On the structure relaxed from parallel spins, rougher runs with fewer k-points give the states these energies in meV per Co, by the share of Co–Co pairs that are opposed: this order (half at 4.65 Å and half at 5.70 Å), −6.5; parallel, 0; none at 4.65 Å and half at 5.70 Å, +1.6; all at 4.65 Å and half at 5.70 Å, +1.7. With the full k-points, and relaxed only where that promised a gain, this state lies 6.5 meV per Co below parallel spins. Relaxing this order promised next to no gain, so its structure is the one to which the parallel start relaxed. The list leaves out further states, from +3.4 up.", "Band gap (r²SCAN+D4): 0.15 eV, direct. That is in the zone of the magnetic cell, which is twice as large as the crystal's primitive cell and folds its bands."]}, "run_times": {"this_calculation": ["r²SCAN+D4 single point, 5 runs (18 atoms): from 6 s (100 k-points, light settings) to 41 s (100 k-points, spin-polarised, light settings) on 4 vCPUs, summing to 2.1 min.", "r²SCAN+D4 single point, 6 runs (spin-polarised): from 12 s (18 atoms, 432 k-points) to 80 s (36 atoms, 216 k-points) on 16 vCPUs, summing to 3.2 min.", "r²SCAN+D4 relaxation (18 atoms, 192 k-points, spin-polarised, 6 steps): 16 s on 16 vCPUs (AMD EPYC).", "r²SCAN+D4 single point with band energies, 2 runs (36 atoms, 216 k-points, spin-polarised): 80 s (bands at 4 k-points) and 3.5 min (bands at 61 k-points) on 16 vCPUs (Intel Xeon).", "Together these used 2.4 vCPU-hours."]}}